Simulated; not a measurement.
{"formula": "Mg2HfO4", "space_group": "C2/m", "property": "point defect", "of": {"defect": "Mn on Hf's site"}, "method": {"name": "HSE06 supercell at one k-point, with the atoms held where r²SCAN left them after a search in PBEsol, and corrected for its size", "program": "VASP 6.6.1, with our DFT code for the band gap and the permittivities, and pydefect 0.10.1 for the correction", "known_error": "Twelve levels of V to Ni in five semiconductors, none an oxide or halide, lay 0.2 eV too near the valence band on average and up to 0.75."}, "notes": ["Charges from +3 to −3 were calculated, in a supercell of 63 atoms whose images lie 9.8 Å apart. There, at one mean-value k-point, away from Γ, VASP relaxed 46 defect structures with PBEsol, and then, with r²SCAN, the best at each charge that the defect held. A relaxation stops, often at its first step in the second functional, once it is predicted to gain under 4 meV more in the first or 8 meV in the second, and that gain is counted. One that runs out of steps may have up to 50 meV left. The size correction (after Kumagai and Oba) uses a static permittivity of 5.6 to 19.1 by axis.", "VASP then ran HSE06 on six of the defect's structures and on the perfect cell, with the atoms held. Those are the states that were stable in r²SCAN or might become so, with any other spin that lay lowest in PBEsol but that neither of the two could hold, and the hybrid hasn't tested any other charge. The valence-band top is the perfect cell's highest level, moved by r²SCAN's step from its k-point to the true top, and the gap of 5.5 eV is HSE06's by our DFT code. These values leave out spin–orbit coupling, which hardly changes the ground state's gap.", "Only the nearest neighbours are listed, so longer bonds may be left out.", "The remaining notes are on the crystal's structure and ground state.", "The gap in r²SCAN is typically 20 to 30% too narrow, by our tests."], "caution": "Some of these results are doubtful; see the notes after them.", "values": {"host_band_gap_eV": 5.49, "stable_charges": [0, -1, -2], "transition_levels": [{"charges": "0/-1", "above_valence_band_eV": 2.11, "below_conduction_band_eV": 3.38}, {"charges": "-1/-2", "above_valence_band_eV": 3.69, "below_conduction_band_eV": 1.79}]}, "structure": {"cell": {"a": 10.979, "b": 3.302, "c": 5.133, "beta": 106.39}, "sites": [["Mg", "4i", 0.3538, 0, 0.4777], ["Hf", "2a", 0, 0, 0], ["O", "4i", 0.1628, 0, 0.3217], ["O", "4i", 0.4478, 0, 0.2057]], "relaxed_in": "r²SCAN", "starting_structure": "a calculated one from the Alexandria database"}, "ground_state": {"method": "r²SCAN", "program": "our DFT code", "energy_above_hull_meV_per_atom": 90, "magnetic_order": "none"}, "notes_on_the_results": {"notes": ["As the Fermi level rises through the gap, the defect's charge goes from 0 to −1, then −2. (0/−1) lies 2.11 eV above the valence-band top and 3.38 eV below the conduction-band bottom. (−1/−2) lies 3.69 eV above the valence-band top and 1.79 eV below the conduction-band bottom. No positive state was found to be stable in the gap (though the crossing (+1/0) lies only 0.07 eV inside the valence band).", "Counting from the valence-band top, the study from r²SCAN's energies, in the same gap, has (0/−1) at 2.69 eV; (−1/−2) at 4.05 eV.", "At a charge of 0, with three unpaired electrons and 94% of the atoms' spin on one Mn, it has 6 O at 1.92 to 2.03 Å, where Hf had 6 O at 2.06 to 2.12 Å. At a charge of −1, with four unpaired electrons and 96% of the atoms' spin on one Mn, it has 6 O at 1.91 to 2.19 Å, where Hf had 6 O at 2.06 to 2.12 Å. At a charge of −2, with five unpaired electrons and 96% of the atoms' spin on one Mn, it has 6 O at 2.06 to 2.32 Å, where Hf had 6 O at 2.06 to 2.12 Å.", "In HSE06 some of the charge is in a band at a charge of +3 and −3, so those are left out.", "At a charge of −1, −2 and −3 at least one starting structure didn't settle, or rearranged the whole cell, and is left out. Where Mn has a partly filled d or f shell, its levels are less sure, since its structures and spins come from semilocal functionals, and a hybrid too can misplace such a shell.", "HSE06 often makes so wide a gap too narrow, by a few tenths of an eV or, in the widest, by over 2 eV, so levels may lie further from one edge or both than is given, and one just inside the true gap may be missed."]}, "run_times": {"this_property": ["Our DFT code, r²SCAN single point (7 atoms, 120 k-points): 6 s on 4 vCPUs (AMD EPYC).", "Our DFT code, HSE06 single point with band energies (7 atoms, 72 k-points, bands at 1 k-point): 24 s on 16 vCPUs (AMD EPYC).", "Our DFT code, r²SCAN single point with band energies (7 atoms, 225 k-points, bands at 4 k-points): 8 s on 4 vCPUs (AMD EPYC).", "Our DFT code, r²SCAN DFPT Γ-point phonons, permittivity and Born charges with their ground state (7 atoms, 120 k-points, further k-points of its own for the field's response): 14 s on 16 vCPUs (AMD EPYC).", "pydefect, finite-size charge corrections, 48 runs: 2 to 4 s each on 4 vCPUs (AMD EPYC), summing to 2.0 min.", "Its runs, timed or not, include those on the perfect crystal, and the semilocal search for the defect's structures."]}}